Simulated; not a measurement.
{"formula": "Cs2SbBr6Cl", "space_group": "Fm-3m", "property": "relaxed structure and formation energy", "method": {"name": "r²SCAN+rVV10", "program": "dft"}, "notes": ["A learned potential took the relaxation's first steps, and DFT finished it. No distortion of lower symmetry was looked for, except any that an order of spins or orbitals brings, so the crystal may be unstable against one.", "The values with spin–orbit coupling rest on a further run, with no atom moved. All the others leave it out.", "The hull is built from a list of measured and predicted phases of these elements, in the same method. Most of those were relaxed by a learned potential and then loosely by DFT, which in a few left the potential's cell as it was.", "The formation energy is relative to bcc Cs, rhombohedral Sb, solid Br₂ and Cl₂ molecules.", "Our list of phases has no other structure of this formula, so none was compared."], "caution": "Some of these results are doubtful; see the notes after them.", "values": {"formation_energy_eV_per_atom": -1.175, "energy_above_hull_meV_per_atom": 80, "cohesive_energy_eV_per_atom": 2.63, "band_gap_eV": 0.46, "gap_is_direct": false, "least_direct_gap_eV": 1.16, "density_g_per_cm3": 4.17, "volume_Å3_per_atom": 35.97, "magnetic_order": "none", "formation_energy_with_spin_orbit_eV_per_atom": -1.172, "band_gap_with_spin_orbit_eV": 0.47, "least_direct_gap_with_spin_orbit_eV": 1.16, "dimensions_of_bonding": 3, "is_polar": false, "nearest_neighbours_Å": {"Sb–Br": 2.62, "Br–Cl": 3.03, "Cs–Br": 4.0}, "neighbours": {"Cs": "12 Br at 4.00 Å [CsBr₁₂ cuboctahedron]", "Sb": "6 Br at 2.62 Å [SbBr₆ octahedron]", "Br": "1 Sb at 2.62 Å and 4 Cs at 4.00 Å", "Cl": "6 Br at 3.03 Å"}, "lowest_mixture_of_other_formulas": [{"formula": "Cs2SbBr6", "space_group": "Fm-3m", "share_of_atoms": 0.675, "formation_energy_eV_per_atom": -1.326, "structure_is_from": "the Materials Project"}, {"formula": "CsSbCl6", "space_group": "C2/c", "share_of_atoms": 0.133, "formation_energy_eV_per_atom": -1.395, "structure_is_from": "the Materials Project"}, {"formula": "CsBr4", "space_group": "P2_1/c", "share_of_atoms": 0.125, "formation_energy_eV_per_atom": -0.894, "structure_is_by_analogy": true}, {"formula": "CsSbBr6", "space_group": "C2/c", "share_of_atoms": 0.067, "formation_energy_eV_per_atom": -0.939, "structure_is_by_analogy": true}], "energy_above_that_mixture_meV_per_atom": 80}, "structure": {"cell": {"a": 11.29}, "sites": [["Cs", "8c", 0.25, 0.25, 0.25], ["Sb", "4a", 0, 0, 0], ["Br", "24e", 0.2319, 0, 0], ["Cl", "4b", 0.5, 0.5, 0.5]], "relaxed_in": "r²SCAN+rVV10", "before_relaxation": {"source": "a calculated one from the Alexandria database", "space_group": "Fm-3m", "cell": {"a": 11.59}, "sites": [["Cs", "8c", 0.25, 0.25, 0.25], ["Sb", "4a", 0, 0, 0], ["Br", "24e", 0.2294, 0, 0], ["Cl", "4b", 0.5, 0.5, 0.5]]}}, "notes_on_the_results": {"notes": ["With a gap as narrow as this crystal's, r²SCAN+rVV10 can put the wrong valley lowest, as it does in Ge.", "No moments survive from a start with parallel spins.", "The band gap is indirect, from L to Γ. The least direct gap lies at X.", "In r²SCAN+rVV10, a gap as narrow as this crystal's is often half the real one, or less."], "on_the_method": {"known_error": "On compounds with a large volume per atom in our tests, it missed measured formation enthalpies by 0.06 eV per atom and volumes by 1.7% on average. Its competing phases and elements may have used any of our builds. Put on one zero, their energies agreed within 0.13 meV per atom in nine of ten, but about one magnetic run in fifty ended in another state."}}, "run_times": {"relaxation_and_ground_state": ["The learned potential PET-MAD, first guess at the structure, which DFT may not use (10 atoms): 11 s on 4 vCPUs (AMD EPYC).", "r²SCAN+rVV10 single point, 2 runs (10 atoms): 9 s (4×4×4 k-mesh) and 11 s (3×3×3 k-mesh, spin-polarised) on 4 vCPUs (Intel Xeon).", "r²SCAN+rVV10 relaxation (10 atoms, 4×4×4 k-mesh, 5 steps): 18 s on 4 vCPUs (Intel Xeon).", "r²SCAN+rVV10 relaxation (10 atoms, 5×5×5 k-mesh, 2 steps): 6 s on 16 vCPUs (Intel Xeon).", "r²SCAN+rVV10 single point with band energies, 2 runs (10 atoms, 4×4×4 k-mesh): 14 s (bands at 21 k-points) and 18 s (bands at 33 k-points) on 4 vCPUs (Intel Xeon).", "r²SCAN+rVV10+SOC single point with band energies (10 atoms, 4×4×4 k-mesh, bands at 8 k-points): 9 s on 16 vCPUs (Intel Xeon).", "Together these used 9.4 vCPU-minutes."]}}